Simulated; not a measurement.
{"formula": "Fr2RbAsI6", "space_group": "Fm-3m", "property": "electric field gradients and quadrupole couplings", "method": {"name": "r²SCAN+rVV10", "program": "dft", "known_error": "In our tests on 74 crystals, 83 quadrupole couplings of various elements lay typically 10% from the measured ones, and within 25% four times in five, though small ones can be far off."}, "notes": ["The gradients are for atoms at rest. Vzz is the tensor's principal value of largest size. A coupling is the size of eQVzz/h, for the isotope's tabulated quadrupole moment Q (Stone, IAEA, INDC(NDS)-0833, 2021).", "Spin–orbit coupling is left out, which can move the gradients at and beside I. In our tests it moved some heavy elements' by next to nothing, and Bi's in Bi₂Se₃ by over half.", "The remaining notes are on the crystal's structure and ground state.", "Nearly all the compounds of Fr from which the hull is built are copies of like elements' compounds, so a missing competing phase is likelier than usual.", "The gap of a halide in r²SCAN+rVV10 is typically 25 to 35% too narrow, by our tests.", "With spin–orbit coupling a gap in r²SCAN+rVV10 is usually too narrow, so it needn't be nearer the real one than the gap without."], "structure": {"cell": {"a": 12.433}, "sites": [["Fr", "8c", 0.25, 0.25, 0.25], ["Rb", "4a", 0, 0, 0], ["As", "4b", 0.5, 0.5, 0.5], ["I", "24e", 0.2711, 0, 0]], "relaxed_in": "r²SCAN+rVV10", "starting_structure": "a guess, made by putting other elements into another crystal's structure, with its cell estimated from like compounds, by learned potentials and a fit to DFT's volumes"}, "values": {"sites": {"Fr": {"Vzz_1e21_V_per_m2": 0.0}, "Rb": {"Vzz_1e21_V_per_m2": 0.0}, "As": {"Vzz_1e21_V_per_m2": 0.0}, "I": {"Vzz_1e21_V_per_m2": 44.8, "asymmetry": 0.0, "Vzz_axis": "along ⟨100⟩ (towards a neighbouring As)", "isotope": "127I", "quadrupole_coupling_size_MHz": 746, "highest_NQR_line_MHz": 224}}}, "ground_state": {"method": "r²SCAN+rVV10", "program": "dft", "energy_above_hull_meV_per_atom": 80, "magnetic_order": "none"}, "notes_on_the_results": {"notes": ["Among the atoms of I, Vzz lies along 3 different directions.", "By Löwdin's projections, I's p orbital along the axis of Vzz holds 1.57 electrons, and the two across it 1.94 each on average. These counts move charge from anions to cations, so they compare only between sites with like neighbours, and to about 0.03 electron. In our tests such counts followed large changes of a gradient, but not always those of about 10%."]}, "run_times": {"this_property": ["r²SCAN+rVV10 single point with electric field gradients (10 atoms, 5×5×5 k-mesh): 35 s on 4 vCPUs (Intel Xeon).", "r²SCAN+rVV10 single point (10 atoms, 5×5×5 k-mesh): 37 s on 4 vCPUs (Intel Xeon).", "Together these used 4.8 vCPU-minutes."]}}